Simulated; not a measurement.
{"formula": "Ca3Mg2Zn2", "space_group": "C2/m", "property": "electric field gradients and quadrupole couplings", "method": {"name": "r²SCAN", "program": "dft", "known_error": "In our tests on 74 crystals, 83 quadrupole couplings of various elements lay typically 10% from the measured ones, and within 25% four times in five, though small ones can be far off."}, "notes": ["The gradients are for atoms at rest. Vzz is the tensor's principal value of largest size. A coupling is the size of eQVzz/h, for the isotope's tabulated quadrupole moment Q (Stone, IAEA, INDC(NDS)-0833, 2021). A site's number counts its element's sites in the structure's order."], "caution": "Some of these results are doubtful; see the notes after them.", "values": {"sites": {"Ca1": {"Vzz_1e21_V_per_m2": -1.03, "asymmetry": 0.99, "isotope": "43Ca", "quadrupole_coupling_size_MHz": 1.02, "highest_NQR_line_MHz": 0.195}, "Ca2": {"Vzz_1e21_V_per_m2": 1.19, "asymmetry": 0.49, "isotope": "43Ca", "quadrupole_coupling_size_MHz": 1.17, "highest_NQR_line_MHz": 0.245}, "Mg": {"Vzz_1e21_V_per_m2": -0.3, "asymmetry": 0.83, "isotope": "25Mg", "quadrupole_coupling_size_MHz": 1.46, "highest_NQR_line_MHz": 0.398}, "Zn": {"Vzz_1e21_V_per_m2": -1.47, "asymmetry": 0.92, "Vzz_axis": "at 15° to its shortest bond (to Zn)", "isotope": "67Zn", "quadrupole_coupling_size_MHz": 4.35, "highest_NQR_line_MHz": 1.17}}}, "structure": {"cell": {"a": 11.344, "b": 4.442, "c": 7.617, "beta": 99.38}, "sites": [["Ca", "2a", 0, 0, 0], ["Ca", "4i", 0.3677, 0, 0.6333], ["Mg", "4i", 0.3113, 0, 0.1513], ["Zn", "4i", 0.0817, 0, 0.6368]], "relaxed_in": "r²SCAN", "starting_structure": "a calculated one from the Alexandria database"}, "ground_state": {"method": "r²SCAN", "program": "dft", "energy_above_hull_meV_per_atom": 49, "magnetic_order": "none"}, "notes_on_the_results": {"notes": ["At Ca1, Ca2 and Mg, a coarser mesh of k-points may change the gradient by up to a quarter, or by 0.04 × 10²¹ V/m² where it is small.", "Where the asymmetry is near 1, Vzz's sign and axis say little."]}, "run_times": {"this_property": ["r²SCAN single point with electric field gradients, 2 runs (7 atoms): 13 s (1,120 k-points) and 24 s (2,160 k-points) on 16 vCPUs (AMD EPYC)."]}}